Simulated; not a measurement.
{"formula": "CoPO4", "space_group": "C222_1", "property": "lattice thermal conductivity", "of": {"temperature_K": 300}, "method": {"name": "the phonons' Boltzmann equation by relaxation times, with three-phonon and isotope scattering but none by spins, and wave-like tunnelling between branches, on forces from r²SCAN+U", "program": "The DFT code and phono3py 4.13, with our own scripts for the force constants", "known_error": "In our tests near 300 K, some in PBEsol, crystals that were too anharmonic for this method or had imaginary modes came out at 0.3 to 4 times the measured value."}, "notes": ["The crystal is taken as perfectly ordered, and any mixing of its elements on one kind of site, as in a solid solution, would usually lower the conductivity, and greatly if their masses differ widely.", "The forces are those of the antiferromagnetic state that was calculated, at 0 K. Heat that the spins carry is left out, and so is their scattering of phonons. That scattering would lower the lattice's part, above all where the spins are disordered. In our test at 300 K, MnF₂, MnO and MnTe, and NiO and Fe₂O₃ with a U, came out at 0.7 to 1.4 times their measured conductivities, but Cr₂O₃ at 3.4 times.", "An element's sites are numbered in the order in which the structure lists them.", "Wavevectors q are in the reciprocal axes of the conventional cell.", "The remaining notes are on the crystal's structure and ground state.", "In our tests on oxides, the gap in r²SCAN with a U missed measured ones by 0.5 eV on average, and was about as often too wide as too narrow.", "r²SCAN+U can choose the wrong magnetic order, or give one to a crystal that really has none."], "caution": "Some of these results are doubtful; see the notes after them.", "values": {"conductivity_W_per_m_K": null}, "structure": {"cell": {"a": 7.188, "b": 7.348, "c": 6.531}, "sites": [["Co", "4a", 0.1803, 0, 0], ["P", "4b", 0, 0.3132, 0.25], ["O", "8c", 0.0268, 0.1952, 0.0575], ["O", "8c", 0.1717, 0.4343, 0.2813]], "relaxed_in": "r²SCAN+U (U = 2.3 eV on Co)", "starting_structure": "a calculated one from the Open Quantum Materials Database"}, "ground_state": {"method": "r²SCAN+U", "program": "dft", "energy_above_hull_meV_per_atom": 67, "magnetic_order": "antiferromagnetic"}, "notes_on_the_results": {"notes": ["The conductivity isn't settled, since the fitted force constants give imaginary phonons, among them a long sound wave of 12i cm⁻¹ at q = (0, 1/5, 0) (in the Brillouin zone of C222_1), moving the atoms mostly along a, with 44% of its kinetic energy on O (24% on O2 and 20% on O1), 37% on Co and 19% on P, so the crystal may be unstable at 0 K in this method, though the error from the fit or the k-points can be as large in a soft mode.", "With the imaginary modes simply left out, phono3py gives 2.3 W/(m K) at 300 K, as a mean over directions, with principal values from 1.8 to 3.2. That is by relaxation times and tunnelling, and without four-phonon scattering. It may be far off, and counts as no value. In our test in DFT, five real crystals with modes of up to 110i cm⁻¹ came out at 0.3 to 1.9 times their measured conductivities.", "A separate calculation of its harmonic spectrum, by frozen waves, found no imaginary mode at its own wavevectors.", "The remaining notes are on the crystal's structure and ground state.", "Another structure of this formula, one from the Materials Project in space group Cmcm, lies 52 meV per atom below the crystal.", "Another structure of this formula, one from the Materials Project in space group Pnma, lies 45 meV per atom below the crystal."]}, "run_times": {"this_property": ["Drawing of randomly displaced supercells: 2 s on 4 vCPUs (AMD EPYC).", "r²SCAN+U single point, 122 runs (spin-polarised): from 15 s (36 atoms, 12 k-points) to 94 s (60 atoms, 12 k-points) on 16 vCPUs, summing to 84 min.", "PBEsol+U single point, 5 runs (12 atoms, spin-polarised): from 11 s (32 k-points, light settings) to 47 s (200 k-points) on 4 vCPUs (Intel Xeon), summing to 1.8 min.", "PBEsol+U search for the lowest filling of the orbitals, 2 runs (12 atoms, 3×3×3 k-mesh, spin-polarised, light settings): 18 to 21 s each on 4 vCPUs (Intel Xeon).", "PBEsol+U relaxation (12 atoms, 60 k-points, spin-polarised, 6 steps): 15 s on 16 vCPUs (Intel Xeon).", "PBEsol+U single point with band energies (12 atoms, 200 k-points, bands at 91 k-points, spin-polarised): 29 s on 16 vCPUs (Intel Xeon).", "PBEsol+U single point with band energies (12 atoms, 200 k-points, bands at 13 k-points, spin-polarised): 55 s on 4 vCPUs (Intel Xeon).", "PBEsol+U DFPT permittivity and Born charges with their ground state (12 atoms, 144 k-points, further k-points of its own for the field's response, spin-polarised): 72 s on 16 vCPUs (Intel Xeon).", "phono3py, harmonic phonons, after a fit of force constants to given forces (12 atoms, 686 q-points): 69 s on 16 vCPUs (AMD EPYC).", "phono3py, phonon Boltzmann transport by relaxation times with three-phonon scattering, after a fit of force constants to given forces (12 atoms, 686 q-points): 3.2 min on 16 vCPUs (AMD EPYC).", "Together these used 24 vCPU-hours."]}}